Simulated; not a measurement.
{"material": "SrPtIn", "space_group": "Pnma (62)", "method": "Plane-wave PAW DFT in our DFT code, on a perfect, fully ordered crystal, which may really be disordered, or stable only at another pressure or temperature. The main method, r²SCAN, relaxed it at 0 K within its space group, and searched its primitive cell for a lower electronic or magnetic state. Its Fermi surface is in r²SCAN, PBEsol, LAK (the meta-GGA of Lebeda, Aschebrock and Kümmel), HSE06 and r²SCAN with spin–orbit coupling, all from that structure and any moments, with no further search. Spin–orbit coupling is left out unless it's named. The interpolated bands were cut into sheets at a row of energies, for a thermal mean at 295 K, and Chambers's formula was summed over the electrons' semiclassical orbits on them, without magnetic breakdown. Except in any section on phonons, the scattering isn't calculated. Every state is assumed to have either the same mean free path λ or the same relaxation time, whose size then cancels from the weak-field Hall coefficient. In r²SCAN, PBEsol, HSE06 and r²SCAN with spin–orbit coupling the sheets are the program's coarser ones, since the run with the usual ones failed. The Hall tensors for assumed scattering in r²SCAN, PBEsol, HSE06 and r²SCAN with spin–orbit coupling, at 295 K, and any bands' parts of them, come instead from further runs, in which our own code summed the weak-field limit of Chambers's formula over the sheets' triangles, with no orbits. Those sheets were cut at the usual accuracy, though in r²SCAN, PBEsol, HSE06 and r²SCAN with spin–orbit coupling without the program's optional refinement.", "definitions": "The Hall tensor R is that of E = (R B) × J, and is negative for electrons. Its mean is a third of its trace. The Hall density is 1/|eR|, from that mean, and counts the carriers only for a single round pocket. ρλ is the resistivity times an equal path, and its mean is that of the mean conductivity. The Hall mobility is the size of the mean R over the mean resistivity, so in an anisotropic metal it mixes directions. It's left out where the anisotropy is extreme, or puts it above the mobility for every choice of axes. The ballistic conductance is per area of the named plane. x lies along a, y in the plane of a and b, and z at right angles to both.", "tests": "Our tests, as shares of a Hall tensor's largest component (or of 0.5e-10 m³/C, if that is more), for assumed scattering: in the main method, finer meshes and sheets moved about 4,000 metals' tensors at 0 K by a median 0.3%, about one in 100 by over 10%, and the worst by 56%. Our own sum over the triangles stands in for the orbits where the usual sheets failed, where ρλ differs over tenfold between directions, or where the tensors at 0 and 295 K lie very far apart. In PBEsol, VASP with BoltzTraP2 repeated 131 cells of up to 8 atoms within a median 2.5% for equal paths and 5% for equal times, though a tenth were over about 20% off, and the worst 73%. The finer settings moved the mean transverse magnetoresistance at 100 T nm by a median 0.3% of itself and up to 20%, where it's over 0.001%. HSE06's k-mesh is twice as coarse as the others', and neither it nor the phonons' meshes were tested.", "lab_check": "Our Hall coefficients missed their lab check, which was fixed beforehand for equal paths. In 15 nonmagnetic compounds at room temperature, two of them silicides and none an aluminide, the main method's differed from the measured ones by a median 59%, with one sign wrong, and 5 of 14 elements' signs were wrong too. For equal times the compounds' differed by 57%, with no sign wrong. With the phonons' own scattering they differed by 39%, with no sign wrong, in the 14 that gave a value. Most of the measurements are of films or were read off figures, and three doubtful ones were left out. Other studies of three of our worst misses, which we looked for only afterwards, differ from those used by up to tenfold and lie nearer to ours, so these figures may overstate our errors up to twofold.", "series": ["Crystals in Pnma with 4 In, 4 Sr and 4 X in the primitive cell: Hall coefficients", "Crystals in Pnma with 4 Pt, 4 Sr and 4 X in the primitive cell: Hall coefficients"], "doubts": ["Some of these results are doubtful; see the notes after them."], "with_the_phonons'_scattering": "Its phonons weren't calculated, so its stability is unchecked too.", "Hall_coefficient_at_295_K_for_assumed_scattering_1e-10_m3_C": {"r²SCAN": {"equal_mean_free_paths": {"field along a": 3.73, "field along b": -4.57, "field along c": 2.71, "mean": 0.623}, "equal_relaxation_times": {"field along a": 5.8, "field along b": -0.816, "field along c": 2.75, "mean": 2.58}}, "PBEsol": {"equal_mean_free_paths": {"field along a": 3.63, "field along b": -4.22, "field along c": 2.31, "mean": 0.574}, "equal_relaxation_times": {"field along a": 5.43, "field along b": -0.323, "field along c": 2.68, "mean": 2.6}}, "LAK": {"equal_mean_free_paths": {"field along a": 3.58, "field along b": -5.09, "field along c": 2.99, "mean": 0.494}, "equal_relaxation_times": {"field along a": 5.82, "field along b": -0.578, "field along c": 2.92, "mean": 2.72}}, "HSE06": {"equal_mean_free_paths": {"field along a": 3.34, "field along b": -4.68, "field along c": 2.63, "mean": 0.431}, "equal_relaxation_times": {"field along a": 5.17, "field along b": -0.502, "field along c": 2.43, "mean": 2.37}}, "r²SCAN with spin–orbit coupling": {"equal_mean_free_paths": {"field along a": 4.36, "field along b": -5.32, "field along c": 3.88, "mean": 0.973}, "equal_relaxation_times": {"field along a": 5.87, "field along b": -2.54, "field along c": 3.23, "mean": 2.19}}}, "its_mean_for_equal_paths": {"sign": "All 5 methods with a value have it positive, though they share that assumption.", "range_across_methods_1e-10_m3_C": 0.542, "as_percent_of_their_mean_size": 88.0}, "from_that_mean": {"r²SCAN": {"sign": "as of holes", "Hall_density_1e22_per_cm3": 10.0, "Hall_density_per_atom": 2.46, "Hall_mobility_for_each_nm_of_path_cm2_V_s": 0.332}, "PBEsol": {"sign": "as of holes", "Hall_density_1e22_per_cm3": 10.9, "Hall_density_per_atom": 2.66, "Hall_mobility_for_each_nm_of_path_cm2_V_s": 0.312}, "r²SCAN with spin–orbit coupling": {"sign": "as of holes", "Hall_density_1e22_per_cm3": 6.41, "Hall_density_per_atom": 1.57, "Hall_mobility_for_each_nm_of_path_cm2_V_s": 0.472}}, "by_band_in_r²SCAN_for_equal_paths": {"about": "The bands near the Fermi level, upwards in energy, but for those with next to no part. Two that a screw axis sticks together on a face of the zone count as one.", "bands": [{"percent_of_the_conductivity": 9.2, "part_of_the_mean_Hall_coefficient_1e-10_m3_C": 1.84}, {"percent_of_the_conductivity": 50.2, "part_of_the_mean_Hall_coefficient_1e-10_m3_C": 0.278}, {"percent_of_the_conductivity": 40.6, "part_of_the_mean_Hall_coefficient_1e-10_m3_C": -1.49}]}, "magnetoresistance": {"about": "The rise of the resistivity in a field, in % and to no finer than 0.001, for equal paths. It depends only on the field times the path. A mean is over fields and currents along x, y and z. These values have no lab check.", "transverse_mean": {"r²SCAN": {"100 T nm": 2.7, "1000 T nm": 63.0}, "PBEsol": {"100 T nm": 2.8, "1000 T nm": 64.0}, "LAK": {"100 T nm": 2.7, "1000 T nm": 63.0}, "HSE06": {"100 T nm": 2.8, "1000 T nm": 66.0}, "r²SCAN with spin–orbit coupling": {"100 T nm": 2.4, "1000 T nm": 67.0}}, "longitudinal_mean": {"r²SCAN": {"100 T nm": 1.4, "1000 T nm": 24.0}, "PBEsol": {"100 T nm": 1.5, "1000 T nm": 25.0}, "LAK": {"100 T nm": 1.4, "1000 T nm": 23.0}, "HSE06": {"100 T nm": 1.5, "1000 T nm": 25.0}, "r²SCAN with spin–orbit coupling": {"100 T nm": 0.87, "1000 T nm": 20.0}}, "in_r²SCAN_at_100_T_nm": {"field along x": {"current along x": 1.6, "current along y": 0.89, "current along z": 4.8}, "field along y": {"current along x": 2.2, "current along y": 0.46, "current along z": 2.7}, "field along z": {"current along x": 4.2, "current along y": 1.7, "current along z": 2.2}}}, "Fermi_surface": {"r²SCAN": {"rho_lambda_1e-16_ohm_m2": {"along a": 22.6, "along b": 12.6, "along c": 27.8, "mean": 18.8}, "mean_speed_1e5_m_s": 5.89, "ballistic_conductance_1e15_S_m2": {"(001)": 0.311, "(100)": 0.341, "(010)": 0.5, "(110)": 0.485, "(101)": 0.329, "(011)": 0.465, "(111)": 0.459}}, "PBEsol": {"rho_lambda_1e-16_ohm_m2": {"along a": 21.8, "along b": 12.5, "along c": 26.8, "mean": 18.4}, "mean_speed_1e5_m_s": 5.59, "ballistic_conductance_1e15_S_m2": {"(001)": 0.321, "(100)": 0.352, "(010)": 0.504, "(110)": 0.491, "(101)": 0.337, "(011)": 0.471, "(111)": 0.466}}, "LAK": {"rho_lambda_1e-16_ohm_m2": {"along a": 23.4, "along b": 12.6, "along c": 28.7, "mean": 19.1}, "mean_speed_1e5_m_s": 6.01, "ballistic_conductance_1e15_S_m2": {"(001)": 0.302, "(100)": 0.331, "(010)": 0.499, "(110)": 0.48, "(101)": 0.319, "(011)": 0.462, "(111)": 0.454}}, "HSE06": {"rho_lambda_1e-16_ohm_m2": {"along a": 22.5, "along b": 12.4, "along c": 29.0, "mean": 18.8}, "mean_speed_1e5_m_s": 6.81, "ballistic_conductance_1e15_S_m2": {"(001)": 0.301, "(100)": 0.339, "(010)": 0.505, "(110)": 0.49, "(101)": 0.325, "(011)": 0.468, "(111)": 0.462}}, "r²SCAN with spin–orbit coupling": {"rho_lambda_1e-16_ohm_m2": {"along a": 26.4, "along b": 12.6, "along c": 35.1, "mean": 20.6}, "mean_speed_1e5_m_s": 5.25, "ballistic_conductance_1e15_S_m2": {"(001)": 0.26, "(100)": 0.296, "(010)": 0.49, "(110)": 0.458, "(101)": 0.287, "(011)": 0.449, "(111)": 0.43}}}, "at_0_K": {"Hall_coefficient_1e-10_m3_C": {"r²SCAN": {"equal_mean_free_paths": {"field along a": 3.4, "field along b": -4.53, "field along c": 2.55, "mean": 0.476}, "equal_relaxation_times": {"field along a": 5.84, "field along b": -0.8, "field along c": 2.74, "mean": 2.59}}}, "largest_change_of_a_component_with_finer_meshes_and_sheets_in_r²SCAN": {"equal_mean_free_paths": {"1e-10_m3_C": 0.01, "percent_of_the_largest_component": 0.2}, "equal_relaxation_times": {"1e-10_m3_C": 0.004, "percent_of_the_largest_component": 0.1}}}, "copper_calculated_likewise": {"Hall_coefficient_at_295_K_1e-10_m3_C": {"with_the_phonons'_scattering": {"r²SCAN": -0.399, "PBEsol": -0.389, "RPBE": -0.477}, "equal_mean_free_paths": {"r²SCAN": -0.357, "PBEsol": -0.358, "LAK": -0.35, "HSE06": -0.375}, "equal_relaxation_times": {"r²SCAN": -0.452, "PBEsol": -0.453, "LAK": -0.444, "HSE06": -0.472}}, "transverse_magnetoresistance_at_100_T_nm_percent": {"r²SCAN": 0.027, "PBEsol": 0.027, "LAK": 0.027, "HSE06": 0.028}}, "structure_in_r²SCAN": {"conventional_cell": {"lengths_A": [7.6193, 4.5423, 8.4991], "angles_deg": [90.0, 90.0, 90.0]}, "primitive_vectors_A": [[7.6193, 0.0, 0.0], [0.0, 4.5423, 0.0], [0.0, 0.0, 8.4991]], "fractional_sites": [["Sr", 0.0301, 0.25, 0.1784], ["Sr", 0.4699, 0.75, 0.6784], ["Sr", 0.9699, 0.75, 0.8216], ["Sr", 0.5301, 0.25, 0.3216], ["Pt", 0.279, 0.25, 0.8796], ["Pt", 0.221, 0.75, 0.3796], ["Pt", 0.721, 0.75, 0.1204], ["Pt", 0.779, 0.25, 0.6204], ["In", 0.1464, 0.25, 0.5657], ["In", 0.3536, 0.75, 0.0657], ["In", 0.8536, 0.75, 0.4343], ["In", 0.6464, 0.25, 0.9343]]}, "notes_on_the_results": {"doubts": ["In HSE06 the program warned of a possible lower state, with a gap or unpaired spins, though true metals can get that warning too. None was searched for.", "In r²SCAN its bands' parts of the mean Hall coefficient for equal paths nearly cancel, so unequal scattering could change even its sign.", "In r²SCAN its ρλ differs 2.2-fold between directions, so a polycrystal's Hall coefficient can lie far from this mean."]}, "run_times": ["r²SCAN relaxation of the crystal, with a search for lower electronic states, in our DFT code (12 atoms): 489 s on 32 vCPUs (Intel Xeon).", "r²SCAN Fermi sheets at 295 K, with their orbits in a magnetic field, in our DFT code, in which at least one calculation stopped for want of memory: 288 s on 16 vCPUs (Intel Xeon).", "r²SCAN Fermi sheets at 295 K, with their orbits in a magnetic field, in our DFT code (12 atoms): 118 s on 16 vCPUs (Intel Xeon).", "r²SCAN Fermi sheets at 0 K, with their orbits in a magnetic field, in our DFT code, 2 runs (12 atoms): 118 to 147 s each on 16 vCPUs (AMD EPYC, Intel Xeon).", "PBEsol Fermi sheets at 295 K, with their orbits in a magnetic field, in our DFT code, in which at least one calculation stopped for want of memory: 123 s on 16 vCPUs (AMD EPYC).", "PBEsol Fermi sheets at 295 K, with their orbits in a magnetic field, in our DFT code (12 atoms): 67 s on 16 vCPUs (Intel Xeon).", "LAK Fermi sheets at 295 K, with their orbits in a magnetic field, in our DFT code (12 atoms): 533 s on 16 vCPUs (Intel Xeon).", "HSE06 Fermi sheets at 295 K, with their orbits in a magnetic field, in our DFT code, in which at least one calculation stopped for want of memory: 389 s on 16 vCPUs (Intel Xeon).", "HSE06 Fermi sheets at 295 K, with their orbits in a magnetic field, in our DFT code (12 atoms): 40 s on 16 vCPUs (AMD EPYC).", "r²SCAN with spin–orbit coupling Fermi sheets at 295 K, with their orbits in a magnetic field, in our DFT code, in which at least one calculation stopped for want of memory: 297 s on 16 vCPUs (AMD EPYC).", "r²SCAN with spin–orbit coupling Fermi sheets at 295 K, with their orbits in a magnetic field, in our DFT code (12 atoms): 186 s on 16 vCPUs (AMD EPYC 9755).", "r²SCAN Fermi sheets at 295 K, for the sum over their triangles, in our DFT code (12 atoms): 90 s on 16 vCPUs (Intel Xeon).", "PBEsol Fermi sheets at 295 K, for the sum over their triangles, in our DFT code (12 atoms): 45 s on 16 vCPUs (Intel Xeon).", "HSE06 Fermi sheets at 295 K, for the sum over their triangles, in our DFT code (12 atoms): 132 s on 16 vCPUs (AMD EPYC).", "r²SCAN with spin–orbit coupling Fermi sheets at 295 K, for the sum over their triangles, in our DFT code (12 atoms): 341 s on 16 vCPUs (Intel Xeon)."]}